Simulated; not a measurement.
{"formula": "Cs2SCl6", "space_group": "Fm-3m", "property": "relaxed structure and formation energy", "method": {"name": "r²SCAN+rVV10", "program": "dft"}, "notes": ["A learned potential took the relaxation's first steps, and DFT finished it. No distortion of lower symmetry was looked for, except any that an order of spins or orbitals brings, so the crystal may be unstable against one.", "The hull is built from a list of measured and predicted phases of these elements, in the same method. Most of those were relaxed by a learned potential and then loosely by DFT, which in a few left the potential's cell as it was.", "The formation energy is relative to bcc Cs, orthorhombic S₈ and Cl₂ molecules.", "Our list of phases has no other structure of this formula, so none was compared.", "The gap of a halide in r²SCAN+rVV10 is typically 25 to 35% too narrow, by our tests."], "values": {"formation_energy_eV_per_atom": -1.314, "energy_above_hull_meV_per_atom": 0, "cohesive_energy_eV_per_atom": 2.7, "band_gap_eV": 2.36, "gap_is_direct": false, "least_direct_gap_eV": 2.56, "density_g_per_cm3": 3.27, "volume_Å3_per_atom": 28.8, "magnetic_order": "none", "dimensions_of_bonding": 3, "is_polar": false, "nearest_neighbours_Å": {"S–Cl": 2.34, "Cs–Cl": 3.58}, "neighbours": {"Cs": "12 Cl at 3.58 Å [CsCl₁₂ cuboctahedron]", "S": "6 Cl at 2.34 Å", "Cl": "1 S at 2.34 Å and 4 Cs at 3.58 Å"}, "lowest_mixture_of_other_formulas": [{"formula": "SCl4", "space_group": "C2/c", "share_of_atoms": 0.556, "formation_energy_eV_per_atom": -0.347, "structure_is_by_analogy": true}, {"formula": "CsCl", "space_group": "Pm-3m", "share_of_atoms": 0.444, "formation_energy_eV_per_atom": -2.341, "structure_is_from": "the Materials Project"}], "energy_above_that_mixture_meV_per_atom": -81}, "structure": {"cell": {"a": 10.121}, "sites": [["Cs", "8c", 0.25, 0.25, 0.25], ["S", "4a", 0, 0, 0], ["Cl", "24e", 0.231, 0, 0]], "relaxed_in": "r²SCAN+rVV10", "before_relaxation": {"source": "a calculated one, made by putting other elements into a structure from the Materials Project or the Crystallography Open Database and relaxing it with the learned potential PET-OMat", "space_group": "Fm-3m", "cell": {"a": 10.56}, "sites": [["Cs", "8c", 0.25, 0.25, 0.25], ["S", "4a", 0, 0, 0], ["Cl", "24e", 0.2222, 0, 0]]}}, "notes_on_the_results": {"notes": ["The relaxed crystal is itself among the listed phases, one built by analogy with a form of Cs₂SeCl₆.", "No moments survive from a start with parallel spins.", "The band gap is indirect, from W to L. The least direct gap lies at L."], "on_the_method": {"known_error": "On compounds with a large volume per atom in our tests, it missed measured formation enthalpies by 0.06 eV per atom and volumes by 1.7% on average. Its competing phases and elements may have used any of our builds. Put on one zero, their energies agreed within 0.13 meV per atom in nine of ten, but about one magnetic run in fifty ended in another state."}}, "run_times": {"relaxation_and_ground_state": ["The learned potential PET-MAD, first guess at the structure, which DFT may not use (9 atoms): 9 s on 4 vCPUs (AMD EPYC).", "r²SCAN+rVV10 single point, 2 runs (9 atoms): 8 s (4×4×4 k-mesh, spin-polarised) and 8 s (6×6×6 k-mesh) on 4 vCPUs (AMD EPYC).", "r²SCAN+rVV10 relaxation (9 atoms, 4×4×4 k-mesh, 5 steps): 9 s on 4 vCPUs (AMD EPYC).", "r²SCAN+rVV10 single point with band energies, 2 runs (9 atoms, 4×4×4 k-mesh): 6 s (bands at 13 k-points) and 8 s (bands at 21 k-points) on 4 vCPUs (AMD EPYC).", "Together these used 3.2 vCPU-minutes."]}}